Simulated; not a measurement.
{"layers_of": "TiCp", "formula": "TiC5H5", "series": "Only the coverage changes.", "abbreviations": {"Cp": "cyclopentadienyl, C5H5"}, "face": "TiSi(210)", "about": "Part of a network of reactions for the thermal atomic layer deposition of TiSi on itself. The slab was cut from the crystal at rev-vdW-DF2's lattice (a = 6.520, b = 3.632, c = 4.994 Å), and is 8.2 Å thick, with its lowest 56% of atoms held and Si outermost. In rev-vdW-DF2 it had the lowest surface energy of 38 endings of 9 low-index faces that aren't polar, each in its smallest cell, at chemical potentials midway between those of the film's equilibria with its two neighbouring solids. In rev-vdW-DF2's tests of this slab with Cl, CO and an adatom, a finer k-mesh than the energies' moved an energy of adsorption by up to 0.005 eV (0.3%), a wider cell (where the site was the same) by 0.006 eV (0.4%), and more held layers by 0.03 eV (1.6%), where the percentages are of those energies' mean size.", "method": "Plane-wave PAW DFT in our DFT code. rev-vdW-DF2 made the structures and vibrations, from starts that learned potentials proposed, and r²SCAN+rVV10, optB88-vdW and RPBE are single points on those structures. optB88-vdW is close kin to rev-vdW-DF2, so their agreement shows little. RPBE has no dispersion, so it binds large fragments too weakly, to the slab and to each other. A star marks what is adsorbed. Energies are electronic, with no zero-point energy unless they say so. PET-MAD ran with D3 dispersion. The slab is Ti64Si64, with its lowest 72 atoms held, in a cell of 1.95 nm² by 27.5 Å, with a dipole correction. Its k-mesh is 2×2 shifted for structures and 2×2 shifted for energies, which are extrapolated from a Gaussian smearing of 0.2 eV. Each energy had a search for lower electronic states. rev-vdW-DF2's also tested for a magnet, and the other methods have spin only where it found one. Each layer is the lowest that was found with every copy whole and touching the slab, and with no atom of the slab over about 1.8 Å from its site. It has to repeat with the cell, so an order that doesn't fit is missed. Copies may not come within bonding distance, of about 1.25 single bonds, except by metal, Si or B atoms, or as bare P. Nothing here tests a layer against breaking up, or against a compound of the film. The cell holds only a few copies, and some counts can't pack evenly in it. So where the binding jumps, and by how much, depends on the cell as well as on the ligand. ", "known_errors": ["Against 9 binding energies of H, O and small molecules on Ru, Rh and Ir, derived from measurements, the mean absolute error was 0.33 eV (29% of the mean size) in rev-vdW-DF2, 0.49 (43%) in r²SCAN+rVV10, 0.33 (29%) in optB88-vdW and 0.29 (25%) in RPBE. In rev-vdW-DF2, all of them were too strong. RPBE's error is mostly that of NH₃ and two alkanes, which it binds too weakly or not at all. In rev-vdW-DF2, 7 differences between them of over 0.2 eV (0.61 on average) were 25% off, and 100% had the right sign. So rev-vdW-DF2 missed our pass mark (0.2 eV and 25%, with differences under 50% off and 85% right in sign). Trends between faces are barely tested. No measured case had a halogen, a precursor or a large ligand, or was on Mo or a compound.", "Against the 7 densest layers seen in vacuum on Ru and Rh, the mean absolute error was 0.10 of a layer (17% of the mean size) in rev-vdW-DF2, 0.14 (23%) in r²SCAN+rVV10, 0.10 (17%) in optB88-vdW and 0.08 (14%) in RPBE. Ours end where one more molecule binds by under 30 kT, partly at assumed temperatures, and Cl's and Br's were 56% and 31% too dense in rev-vdW-DF2, though slow sticking may limit the measured ones. Against 2 measured falls of binding with coverage on Ru, the mean absolute error was 0.18 eV (41% of the mean size) in rev-vdW-DF2, 0.15 (34%) in r²SCAN+rVV10, 0.18 (40%) in optB88-vdW and 0.07 (16%) in RPBE. So rev-vdW-DF2 met our pass mark (20% in the layers, and 0.2 eV and 50% in the falls). No measured case was of a large ligand, or on Mo or a compound.", "For 42 random fragments and faces, a search twice as long from another seed differed by 0.010 eV a copy on average over 216 counts (4% of their mean change with coverage), and 0.24 at worst, where no atom of the slab had moved by over 0.8 Å. Where one had, it was 0.037 eV a copy on average over 69 counts (11% of their mean change with coverage), and 0.23 at worst.", "In 54 random cases with no spin in the narrower cells, VASP's r²SCAN+rVV10 gave the changes in a copy's mean energy with coverage within 0.011 eV of this program's on average (2.4% of their mean size), and 0.05 eV at worst."], "search": "At each count the learned potential PET-MAD began 80 to 96 relaxations, of ordered and random arrangements and of changes to the lowest. Another learned potential also ranked the lowest, with short anneals. DFT relaxed up to 7 of each count, and a lower one may exist.", "reaction": "Ti(solid) + 5 CH4(g) → Ti(Cp)* + 7.5 H2(g)", "how_to_read": "A further copy's energy is the mean for those added since the row before. Structures have z from the clean slab's highest atom, and leave out H. Distances between copies leave out H.", "clean_face_in_rev-vdW-DF2": {"sides_Å": [[13.97, 0.0], [-0.32, 13.96]], "repeats_of_its_smallest_cell": 4, "work_function_eV": 4.58, "highest_atoms_Å": "Si 11.43 12.66 -0.66; Si 8.18 2.19 -0.66; Si 1.04 9.17 -0.65; Si 4.61 5.68 -0.65; Si 7.20 9.98 -0.66; Si 3.63 13.47 -0.66; Si 10.77 6.49 -0.66; Si 0.38 3.00 -0.66; Ti 8.98 11.83 -0.83; Ti 5.73 1.36 -0.83; Ti 12.56 8.34 -0.83; Ti 2.16 4.85 -0.83; Ti 6.42 7.51 -0.83; Ti 2.85 11.00 -0.83; Ti 10.00 4.02 -0.83; Ti 13.57 0.53 -0.83; Ti 10.43 0.82 -0.41; Ti 6.85 4.31 -0.41; Ti 13.68 11.29 -0.41; Ti 3.28 7.80 -0.41; Ti 5.78 12.19 -0.41; Ti 2.53 1.72 -0.41; Ti 9.35 8.70 -0.41; Ti 12.92 5.21 -0.41; Si 7.63 13.87 0.00; Si 4.39 3.40 0.00; Si 11.21 10.38 0.00; Si 0.81 6.89 0.00; Si 4.93 9.70 0.00; Si 1.35 13.19 0.00; Si 8.50 6.21 0.00; Si 12.07 2.72 0.00"}, "layers": [{"copies": 1, "per_nm²": 0.5, "each_further_copy_eV": {"rev-vdW-DF2": 4.21, "r²SCAN+rVV10": 4.67, "optB88-vdW": 4.2, "RPBE": 5.5, "range": "1.30 eV, 28% of their mean size (0.47 eV without RPBE)", "signs": "agree"}, "in_rev-vdW-DF2": {"copies_by_their_bonds": {"Ti to 2 Si and 3 Ti": 1}, "bonds_to_the_slab_Å": {"Ti–Si": "2.43 to 2.77", "Ti–Ti": "2.94 to 3.03"}, "mean_bader_charge_e": 0.56, "work_function_eV": 4.23, "moment_of_the_cell_μB": 1.04, "largest_move_of_a_slab_atom_Å": 0.36, "structure_Å": "Ti 8.63 2.37 1.35; C 7.18 3.83 2.36; C 6.77 2.53 2.80; C 7.83 1.98 3.56; C 8.88 2.94 3.63; C 8.47 4.09 2.92"}}, {"copies": 2, "per_nm²": 1.0, "each_further_copy_eV": {"rev-vdW-DF2": 4.06, "r²SCAN+rVV10": 4.83, "optB88-vdW": 4.08, "RPBE": 5.79, "range": "1.73 eV, 37% of their mean size (0.77 eV without RPBE)", "signs": "agree"}, "mean_of_all_copies_eV": {"rev-vdW-DF2": 4.14, "r²SCAN+rVV10": 4.75, "optB88-vdW": 4.14, "RPBE": 5.64}, "in_rev-vdW-DF2": {"copies_by_their_bonds": {"C to 1 Ti; Ti to 2 Si and 3 Ti": 1, "C to 1 Ti; Ti to 2 Si and 2 Ti": 1}, "bonds_to_the_slab_Å": {"C–Ti": "2.54 to 2.59", "Ti–Si": "2.45 to 2.88", "Ti–Ti": "2.75 to 3.08"}, "to_the_nearest_other_copy_Å": "2.51", "contacts_of_bonding_length_between_copies": {"Ti–Ti": 1, "C–Ti": 1, "H–Ti": 1}, "mean_bader_charge_e": 0.43, "work_function_eV": 3.9, "largest_move_of_a_slab_atom_Å": 0.35, "structure_Å": "Ti 0.63 3.62 1.34; C 2.25 3.40 2.82; C 1.98 2.10 2.20; C 0.70 1.66 2.67; C 0.16 2.66 3.50; C 1.10 3.71 3.63; Ti 3.24 5.34 1.59; C 3.33 5.99 3.93; C 4.67 5.97 3.44; C 4.79 6.98 2.46; C 3.49 7.56 2.26; C 2.60 6.95 3.20"}}, {"copies": 3, "per_nm²": 1.5, "each_further_copy_eV": {"rev-vdW-DF2": 4.2, "r²SCAN+rVV10": 4.53, "optB88-vdW": 4.16, "RPBE": 5.58, "range": "1.42 eV, 31% of their mean size (0.37 eV without RPBE)", "signs": "agree"}, "mean_of_all_copies_eV": {"rev-vdW-DF2": 4.16, "r²SCAN+rVV10": 4.67, "optB88-vdW": 4.15, "RPBE": 5.62}, "in_rev-vdW-DF2": {"copies_by_their_bonds": {"C to 1 Ti; Ti to 2 Si and 3 Ti": 1, "Ti to 2 Si and 3 Ti": 1, "C to 1 Ti; Ti to 3 Si and 2 Ti": 1}, "bonds_to_the_slab_Å": {"C–Ti": "2.54 to 2.57", "Ti–Si": "2.43 to 3.11", "Ti–Ti": "2.73 to 3.06"}, "to_the_nearest_other_copy_Å": "2.53 to 3.54", "contacts_of_bonding_length_between_copies": {"Ti–Ti": 1, "C–Ti": 1}, "mean_bader_charge_e": 0.44, "work_function_eV": 3.74, "moment_of_the_cell_μB": 1.13, "largest_move_of_a_slab_atom_Å": 0.36, "structure_Å": "Ti 0.62 3.58 1.34; C 1.98 2.07 2.20; C 2.23 3.37 2.83; C 1.07 3.66 3.64; C 0.14 2.60 3.50; C 0.70 1.61 2.66; Ti 7.36 10.40 1.36; C 7.81 8.61 2.89; C 9.02 9.17 2.40; C 9.11 10.52 2.88; C 7.92 10.79 3.61; C 7.11 9.62 3.60; Ti 3.16 5.36 1.58; C 4.58 5.97 3.43; C 4.70 6.98 2.46; C 3.41 7.57 2.27; C 2.51 6.96 3.21; C 3.24 5.99 3.93"}}, {"copies": 4, "per_nm²": 2.1, "each_further_copy_eV": {"rev-vdW-DF2": 4.15, "r²SCAN+rVV10": 5.1, "optB88-vdW": 4.17, "RPBE": 6.04, "range": "1.89 eV, 39% of their mean size (0.95 eV without RPBE)", "signs": "agree"}, "mean_of_all_copies_eV": {"rev-vdW-DF2": 4.16, "r²SCAN+rVV10": 4.78, "optB88-vdW": 4.15, "RPBE": 5.73}, "in_rev-vdW-DF2": {"copies_by_their_bonds": {"C to 1 Ti; Ti to 2 Si and 3 Ti": 2, "C to 1 Ti; Ti to 3 Si and 2 Ti": 2}, "bonds_to_the_slab_Å": {"C–Ti": "2.52 to 2.58", "Ti–Si": "2.44 to 3.01", "Ti–Ti": "2.71 to 3.04"}, "to_the_nearest_other_copy_Å": "2.47", "contacts_of_bonding_length_between_copies": {"Ti–Ti": 2, "C–Ti": 2, "H–Ti": 2}, "mean_bader_charge_e": 0.38, "work_function_eV": 3.54, "largest_move_of_a_slab_atom_Å": 0.37, "structure_Å": "Ti 0.63 3.47 1.35; C 2.12 2.09 2.20; C 2.27 3.42 2.81; C 1.10 3.62 3.64; C 0.28 2.47 3.54; C 0.91 1.52 2.71; Ti 7.44 10.44 1.35; C 8.94 9.07 2.20; C 9.08 10.40 2.81; C 7.91 10.59 3.64; C 7.09 9.44 3.54; C 7.73 8.50 2.71; Ti 3.03 5.43 1.60; C 4.46 6.06 3.43; C 4.56 7.08 2.46; C 3.27 7.66 2.28; C 2.38 7.04 3.22; C 3.12 6.08 3.93; Ti 9.83 12.41 1.60; C 11.27 13.04 3.44; C 11.38 14.05 2.46; C 10.09 14.64 2.28; C 9.20 14.03 3.22; C 9.93 13.07 3.93"}}, {"copies": 5, "per_nm²": 2.6, "each_further_copy_eV": {"rev-vdW-DF2": 4.16, "r²SCAN+rVV10": 4.44, "optB88-vdW": 4.07, "RPBE": 5.74, "range": "1.67 eV, 36% of their mean size (0.37 eV without RPBE)", "signs": "agree"}, "mean_of_all_copies_eV": {"rev-vdW-DF2": 4.16, "r²SCAN+rVV10": 4.71, "optB88-vdW": 4.14, "RPBE": 5.73}, "in_rev-vdW-DF2": {"copies_by_their_bonds": {"C to 1 Ti; Ti to 3 Si and 2 Ti": 2, "C to 1 Ti; Ti to 2 Si and 3 Ti": 1, "C to 1 Ti; H to 1 Ti; Ti to 2 Si and 3 Ti": 1, "Ti to 3 Si and 2 Ti": 1}, "bonds_to_the_slab_Å": {"C–Ti": "2.49 to 2.60", "H–Ti": "2.11", "Ti–Si": "2.45 to 3.06", "Ti–Ti": "2.71 to 3.06"}, "to_the_nearest_other_copy_Å": "2.46 to 3.47", "contacts_of_bonding_length_between_copies": {"Ti–Ti": 2, "H–Ti": 2, "C–Ti": 2}, "mean_bader_charge_e": 0.41, "work_function_eV": 3.54, "moment_of_the_cell_μB": 0.89, "largest_move_of_a_slab_atom_Å": 0.36, "structure_Å": "Ti 0.63 3.53 1.34; C 2.08 2.13 2.20; C 2.26 3.44 2.81; C 1.09 3.67 3.64; C 0.23 2.55 3.52; C 0.85 1.59 2.69; Ti 7.41 10.54 1.39; C 8.93 9.11 2.16; C 9.12 10.42 2.77; C 8.01 10.62 3.67; C 7.17 9.48 3.60; C 7.74 8.54 2.72; Ti 3.81 11.97 1.47; C 3.87 10.82 3.53; C 4.64 12.01 3.69; C 3.77 13.12 3.55; C 2.46 12.62 3.31; C 2.52 11.20 3.29; Ti 3.09 5.42 1.59; C 4.49 6.10 3.44; C 4.56 7.12 2.46; C 3.24 7.65 2.28; C 2.38 6.99 3.23; C 3.16 6.07 3.94; Ti 9.94 12.42 1.59; C 11.37 13.09 3.39; C 11.38 14.13 2.44; C 10.06 14.65 2.31; C 9.23 13.95 3.26; C 10.05 13.03 3.93"}}, {"copies": 6, "per_nm²": 3.1, "each_further_copy_eV": {"rev-vdW-DF2": 4.18, "r²SCAN+rVV10": 4.7, "optB88-vdW": 4.09, "RPBE": 5.77, "range": "1.68 eV, 36% of their mean size (0.61 eV without RPBE)", "signs": "agree"}, "mean_of_all_copies_eV": {"rev-vdW-DF2": 4.16, "r²SCAN+rVV10": 4.71, "optB88-vdW": 4.13, "RPBE": 5.74}, "in_rev-vdW-DF2": {"copies_by_their_bonds": {"C to 1 Ti; H to 1 Ti; Ti to 2 Si and 3 Ti": 2, "Ti to 3 Si and 2 Ti": 2, "C to 1 Ti; Ti to 3 Si and 2 Ti": 2}, "bonds_to_the_slab_Å": {"C–Ti": "2.50 to 2.59", "H–Ti": "2.10", "Ti–Si": "2.46 to 3.08", "Ti–Ti": "2.71 to 3.10"}, "to_the_nearest_other_copy_Å": "2.46 to 3.47", "contacts_of_bonding_length_between_copies": {"Ti–Ti": 2, "C–Ti": 2, "H–Ti": 2}, "mean_bader_charge_e": 0.43, "work_function_eV": 3.56, "moment_of_the_cell_μB": 1.68, "largest_move_of_a_slab_atom_Å": 0.32, "structure_Å": "Ti 0.59 3.62 1.38; C 2.07 2.16 2.16; C 2.29 3.46 2.78; C 1.18 3.68 3.67; C 0.31 2.58 3.59; C 0.85 1.63 2.70; Ti 7.42 10.60 1.38; C 8.89 9.14 2.16; C 9.12 10.44 2.78; C 8.00 10.66 3.67; C 7.13 9.56 3.59; C 7.68 8.61 2.70; Ti -3.01 5.00 1.46; C -2.98 3.86 3.53; C -2.21 5.04 3.70; C -3.07 6.15 3.54; C -4.38 5.66 3.30; C -4.33 4.24 3.28; Ti 3.81 11.99 1.46; C 3.84 10.85 3.53; C 4.62 12.03 3.69; C 3.76 13.14 3.54; C 2.45 12.66 3.30; C 2.50 11.23 3.28; Ti 3.15 5.43 1.59; C 4.56 6.15 3.40; C 4.54 7.19 2.44; C 3.20 7.66 2.31; C 2.40 6.94 3.26; C 3.24 6.04 3.94; Ti 9.97 12.41 1.59; C 11.38 13.13 3.40; C 11.37 14.17 2.44; C 10.02 14.64 2.31; C 9.22 13.92 3.26; C 10.07 13.02 3.94"}}, {"copies": 7, "per_nm²": 3.6, "each_further_copy_eV": {"rev-vdW-DF2": 4.55, "r²SCAN+rVV10": 4.93, "optB88-vdW": 4.43, "RPBE": 6.52, "range": "2.09 eV, 41% of their mean size (0.50 eV without RPBE)", "signs": "agree"}, "mean_of_all_copies_eV": {"rev-vdW-DF2": 4.22, "r²SCAN+rVV10": 4.74, "optB88-vdW": 4.17, "RPBE": 5.85}, "in_rev-vdW-DF2": {"copies_by_their_bonds": {"C to 1 Ti; H to 1 Ti; Ti to 2 Si and 3 Ti": 3, "Ti to 2 Si and 2 Ti": 2, "Ti to 3 Si and 2 Ti": 1, "C to 1 Ti; H to 1 Ti; Ti to 3 Si and 2 Ti": 1}, "bonds_to_the_slab_Å": {"C–Ti": "2.43 to 2.57", "H–Ti": "2.06 to 2.11", "Ti–Si": "2.45 to 3.05", "Ti–Ti": "2.66 to 3.33"}, "to_the_nearest_other_copy_Å": "2.50 to 3.41", "contacts_of_bonding_length_between_copies": {"Ti–Ti": 2, "C–Ti": 1}, "mean_bader_charge_e": 0.4, "work_function_eV": 3.57, "moment_of_the_cell_μB": 3.39, "largest_move_of_a_slab_atom_Å": 0.33, "structure_Å": "Ti 0.77 1.30 1.61; C 1.66 1.13 3.86; C 2.62 1.75 3.00; C 2.07 3.00 2.58; C 0.78 3.13 3.15; C 0.54 1.98 3.95; Ti 6.52 2.51 1.59; C 7.46 4.03 3.18; C 6.35 3.40 3.81; C 6.64 2.02 3.93; C 7.93 1.79 3.38; C 8.44 3.03 2.92; Ti 3.62 13.74 1.55; C 5.00 12.02 2.16; C 5.24 13.03 3.13; C 4.05 13.21 3.88; C 3.07 12.30 3.39; C 3.66 11.53 2.36; Ti -0.53 9.33 1.47; C 0.18 8.00 3.33; C 0.62 9.33 3.56; C -0.52 10.16 3.70; C -1.67 9.34 3.54; C -1.24 8.01 3.30; Ti 12.03 12.94 1.39; C 11.55 14.68 2.89; C 10.38 14.28 2.16; C 10.01 12.98 2.63; C 10.98 12.55 3.55; C 11.93 13.59 3.72; Ti 4.99 5.80 1.43; C 4.83 7.54 2.79; C 3.57 7.35 2.07; C 2.95 6.17 2.60; C 3.80 5.62 3.59; C 4.93 6.45 3.73; Ti 6.99 8.07 1.63; C 9.05 8.89 2.23; C 8.11 9.85 2.73; C 7.37 9.23 3.75; C 7.87 7.90 3.92; C 8.91 7.69 3.01"}}, {"copies": 8, "per_nm²": 4.1, "each_further_copy_eV": {"rev-vdW-DF2": 4.76, "r²SCAN+rVV10": 5.24, "optB88-vdW": 4.68, "RPBE": 7.19, "range": "2.51 eV, 46% of their mean size (0.56 eV without RPBE)", "signs": "agree"}, "mean_of_all_copies_eV": {"rev-vdW-DF2": 4.29, "r²SCAN+rVV10": 4.8, "optB88-vdW": 4.24, "RPBE": 6.02}, "in_rev-vdW-DF2": {"copies_by_their_bonds": {"C to 1 Ti; H to 1 Ti; Ti to 2 Si and 3 Ti": 4, "Ti to 2 Si and 2 Ti": 4}, "bonds_to_the_slab_Å": {"C–Ti": "2.46", "H–Ti": "2.02", "Ti–Si": "2.50 to 2.96", "Ti–Ti": "2.74 to 3.35"}, "to_the_nearest_other_copy_Å": "2.70 to 2.72", "mean_bader_charge_e": 0.34, "work_function_eV": 3.4, "moment_of_the_cell_μB": 0.05, "largest_move_of_a_slab_atom_Å": 0.26, "structure_Å": "Ti 0.49 3.22 1.57; C 2.08 1.70 2.09; C 2.33 2.80 2.98; C 1.24 2.88 3.88; C 0.33 1.83 3.59; C 0.85 1.08 2.51; Ti 7.31 10.20 1.57; C 8.90 8.68 2.09; C 9.15 9.78 2.98; C 8.06 9.86 3.88; C 7.16 8.81 3.59; C 7.67 8.06 2.51; Ti 8.40 2.30 1.58; C 8.02 3.03 3.89; C 7.92 4.12 2.99; C 6.83 3.84 2.09; C 6.24 2.60 2.50; C 6.99 2.10 3.59; Ti 1.25 9.28 1.58; C 0.87 10.01 3.89; C 0.77 11.10 2.99; C -0.31 10.82 2.09; C -0.90 9.58 2.50; C -0.15 9.08 3.59; Ti -2.83 4.51 1.59; C -1.86 4.23 3.79; C -0.98 5.02 2.98; C -1.66 6.24 2.68; C -2.95 6.18 3.27; C -3.06 4.94 3.95; Ti 3.99 11.49 1.59; C 4.96 11.21 3.79; C 5.85 12.00 2.98; C 5.16 13.22 2.68; C 3.87 13.16 3.27; C 3.76 11.92 3.95; Ti 2.64 6.02 1.59; C 3.09 5.80 3.95; C 4.32 5.96 3.27; C 4.33 7.25 2.68; C 3.08 7.89 2.98; C 2.33 6.98 3.79; Ti 9.46 13.00 1.59; C 11.15 12.94 3.27; C 11.15 14.23 2.67; C 9.91 14.87 2.98; C 9.15 13.96 3.79; C 9.91 12.78 3.95"}}, {"copies": 9, "per_nm²": 4.6, "each_further_copy_eV": {"rev-vdW-DF2": 6.69, "r²SCAN+rVV10": 7.96, "optB88-vdW": 6.94, "RPBE": 9.47, "range": "2.78 eV, 36% of their mean size (1.27 eV without RPBE)", "signs": "agree"}, "mean_of_all_copies_eV": {"rev-vdW-DF2": 4.55, "r²SCAN+rVV10": 5.15, "optB88-vdW": 4.54, "RPBE": 6.4}, "in_rev-vdW-DF2": {"copies_by_their_bonds": {"C to 1 Ti; H to 1 Ti; Ti to 2 Si and 2 Ti": 2, "C to 1 Ti; H to 1 Ti; Ti to 1 Si and 2 Ti": 2, "C to 1 Ti; H to 1 Ti; Ti to 2 Si and 3 Ti": 2, "C to 1 Ti; H to 1 Ti; Ti to 2 Si and 1 Ti": 1, "Ti to 1 Si": 1, "Ti to 1 Si and 2 Ti": 1}, "bonds_to_the_slab_Å": {"C–Ti": "2.33 to 2.60", "H–Ti": "1.97 to 2.14", "Ti–Si": "2.43 to 2.85", "Ti–Ti": "2.74 to 3.41"}, "to_the_nearest_other_copy_Å": "2.19 to 2.80", "contacts_of_bonding_length_between_copies": {"C–Ti": 10, "Ti–Ti": 5, "H–Ti": 7}, "mean_bader_charge_e": 0.21, "work_function_eV": 3.11, "moment_of_the_cell_μB": 1.52, "largest_move_of_a_slab_atom_Å": 0.32, "structure_Å": "Ti 11.49 12.66 1.68; C 9.98 14.25 2.18; C 9.30 13.00 2.46; C 9.94 12.40 3.57; C 10.96 13.26 4.02; C 11.00 14.40 3.18; Ti -1.47 9.64 1.81; C -0.10 9.53 3.84; C 0.68 9.72 2.67; C 0.27 10.95 2.06; C -0.82 11.51 2.85; C -0.99 10.61 3.97; Ti 8.28 2.09 1.48; C 8.37 3.96 2.85; C 7.06 3.82 2.28; C 6.48 2.64 2.87; C 7.44 2.05 3.72; C 8.61 2.87 3.70; Ti 0.95 -0.21 1.98; C 1.74 1.80 2.08; C 0.40 1.79 2.72; C 0.51 1.06 3.95; C 1.83 0.63 4.10; C 2.60 1.05 2.97; Ti 13.97 3.71 1.73; C 12.85 5.52 1.94; C 11.94 4.59 2.59; C 12.56 4.15 3.78; C 13.82 4.75 3.92; C 14.06 5.60 2.79; Ti 5.29 9.51 2.83; C 5.16 8.62 5.06; C 6.40 8.26 4.49; C 7.14 9.45 4.25; C 6.34 10.54 4.66; C 5.11 10.03 5.16; Ti 3.55 13.25 1.61; C 5.38 13.07 2.99; C 5.20 11.94 2.09; C 3.94 11.24 2.55; C 3.38 12.09 3.60; C 4.31 13.09 3.91; Ti 2.28 5.84 1.73; C 4.48 6.59 2.37; C 3.54 7.66 2.60; C 2.64 7.21 3.61; C 3.03 5.90 4.01; C 4.15 5.52 3.23; Ti 10.81 6.91 1.60; C 9.76 6.86 3.82; C 8.87 7.23 2.78; C 9.38 8.42 2.15; C 10.63 8.77 2.84; C 10.82 7.78 3.87"}}], "denser_layers": "With 10 copies DFT's relaxations left no such layer: a copy rose out of contact with the slab (2 starts); a copy broke up (1 start). So the last row is where the search ended, and a real layer may saturate before or after it.", "lower_structures": ["In rev-vdW-DF2, with 9 in the cell, a start in which a copy broke up ended 2.29 eV a cell lower, so that layer is at best metastable."], "whether_the_methods_agree_on_further_copies": {"margin_eV": 0.05, "on_each_member's_sign": {"agree": 9, "disagree": 0}, "on_each_pair's_order": {"agree": 21, "disagree": 11, "too_close_to_tell": 4}}, "doubts": ["Some of these results are doubtful; see the notes after them."], "notes_on_the_results": {"doubts": ["The layer of 6 has a moment in r²SCAN+rVV10 that differs from rev-vdW-DF2's by over 2 μB, so that energy may include the slab's own magnetism.", "The layer of 8 had the program's warning on its electronic state: changed order."]}, "run_times": ["a search for a fragment's layers with the learned potential PET-MAD (260 atoms): 9,277 s on 16 vCPUs (AMD EPYC).", "anneals by molecular dynamics, and relaxations with a learned potential, and not DFT, 10 runs (139 to 238 atoms): 110 to 156 s each on one shared H100.", "relaxations with a learned potential, and not DFT, 10 runs (139 to 238 atoms): 2 to 5 s each on one shared H100.", "rev-vdW-DF2 relaxation of a slab in our DFT code, 34 runs (128 to 216 atoms): 98 to 6,273 s each on 16 vCPUs (AMD EPYC, Intel Xeon).", "rev-vdW-DF2 single point on a slab in our DFT code, with a search for lower electronic states, 10 runs (128 to 216 atoms): 168 to 4,713 s each on 16 vCPUs (AMD EPYC, Intel Xeon).", "r²SCAN+rVV10 single point on a slab in our DFT code, with a search for lower electronic states, 9 runs (128 to 216 atoms): 363 to 3,291 s each on 16 vCPUs (AMD EPYC, Intel Xeon).", "optB88-vdW single point on a slab in our DFT code, with a search for lower electronic states, 9 runs (128 to 216 atoms): 84 to 2,017 s each on 16 vCPUs (AMD EPYC, Intel Xeon).", "RPBE single point on a slab in our DFT code, with a search for lower electronic states, 9 runs (128 to 216 atoms): 49 to 1,551 s each on 16 vCPUs (AMD EPYC, Intel Xeon).", "rev-vdW-DF2 relaxation of a slab in our DFT code, 10 runs (227 to 238 atoms): 860 to 7,325 s each on 32 vCPUs (AMD EPYC, Intel Xeon).", "rev-vdW-DF2 single point on a slab in our DFT code, with a search for lower electronic states (227 atoms): 1,205 s on 32 vCPUs (Intel Xeon).", "r²SCAN+rVV10 single point on a slab in our DFT code, with a search for lower electronic states (227 atoms): 1,311 s on 32 vCPUs (Intel Xeon).", "optB88-vdW single point on a slab in our DFT code, with a search for lower electronic states (227 atoms): 292 s on 32 vCPUs (AMD EPYC).", "RPBE single point on a slab in our DFT code, with a search for lower electronic states (227 atoms): 1,353 s on 32 vCPUs (Intel Xeon)."]}